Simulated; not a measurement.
{"formula": "C16H20FeN14S2", "space_group": "P-1", "property": "Bader charges", "method": {"name": "r²SCAN+rVV10, with Bader's analysis of the density", "program": "our DFT code", "known_error": "In our tests on over 100 crystals, our DFT code's and VASP's mean charges of an element differed by 0.01 e in the median, and by about 0.3 e at most, in perchlorates, where our DFT code's match a calculation with all the electrons."}, "notes": ["Sites are numbered by element in the order of the structure's list, and are given only where an element's atoms differ by 0.05 e or more.", "A Bader charge is not an oxidation state: in a salt it's usually smaller, and in an alloy it also counts how the atoms share the space.", "Our own script averages the atoms' charges, and gives any maximum of the density on a bond between two like atoms of a non-metal or metalloid to those atoms.", "The remaining notes are on the crystal's structure and ground state.", "The gap in r²SCAN+rVV10 is typically 20 to 30% too narrow, by our tests."], "caution": "The crystal's structure or ground state is in some doubt; see the notes after the results.", "values": {"mean_charges_e": {"Fe": 1.35, "C": 0.68, "N": -1.03, "H": 0.1, "S": 0.13}, "charges_of_unlike_sites_e": {"C1": 1.06, "C2": 0.5, "C3": 1.06, "C4": 0.02, "C5": 1.06, "C6": 0.35, "C7": 0.35, "C8": 1.06, "N1": -1.44, "N2": -1.27, "N3": -0.75, "N4": -0.89, "N5": -1.27, "N6": -0.72, "N7": -0.9, "H1": 0.14, "H2": 0.04, "H3": 0.05, "H4": 0.17, "H5": 0.18, "H6": 0.08, "H7": 0.07, "H8": 0.08, "H9": 0.05, "H10": 0.12}, "mean_basin_volumes_Å3": {"Fe": 8.0, "C": 8.7, "N": 12.8, "H": 6.0, "S": 33.2}}, "structure": {"cell": {"a": 7.714, "b": 8.412, "c": 9.504, "alpha": 76.1, "beta": 70.48, "gamma": 63.5}, "sites": [["Fe", "1a", 0, 0, 0], ["C", "2i", 0.1286, 0.31, 0.8893], ["C", "2i", 0.1574, 0.0232, 0.248], ["C", "2i", 0.1744, 0.1722, 0.7118], ["C", "2i", 0.2258, 0.5021, 0.4166], ["C", "2i", 0.3252, 0.6871, 0.8453], ["C", "2i", 0.3519, 0.3393, 0.5037], ["C", "2i", 0.354, 0.5569, 0.2701], ["C", "2i", 0.4479, 0.7889, 0.9538], ["N", "2i", 0.0831, 0.0327, 0.1547], ["N", "2i", 0.0997, 0.1746, 0.86], ["N", "2i", 0.2144, 0.391, 0.7681], ["N", "2i", 0.2426, 0.3013, 0.6563], ["N", "2i", 0.2717, 0.8144, 0.9305], ["N", "2i", 0.3962, 0.3464, 0.1103], ["N", "2i", 0.4774, 0.4095, 0.1786], ["H", "2i", 0.0915, 0.3448, 1.0008], ["H", "2i", 0.1173, 0.4712, 0.391], ["H", "2i", 0.1443, 0.6164, 0.4826], ["H", "2i", 0.1775, 0.0834, 0.6449], ["H", "2i", 0.2289, 0.6605, 0.8025], ["H", "2i", 0.2584, 0.6653, 0.2055], ["H", "2i", 0.4078, 0.2204, 0.4473], ["H", "2i", 0.4568, 0.6017, 0.288], ["H", "2i", 0.4817, 0.3539, 0.5122], ["H", "2i", 0.4587, 0.8694, 0.0206], ["S", "2i", 0.2678, 1.0018, 0.3738]], "relaxed_in": "r²SCAN+rVV10", "starting_structure": "a measured one from the Crystallography Open Database"}, "ground_state": {"method": "r²SCAN+rVV10", "program": "our DFT code", "energy_above_hull_meV_per_atom": 214, "magnetic_order": "none"}, "notes_on_the_results": {"notes": ["The remaining notes are on the crystal's structure and ground state.", "Its volume ends 9% smaller than in the measured structure from which it began. The calculation leaves out thermal and zero-point expansion.", "An atom of Fe has a shortest bond of 1.91 Å, against 2.11 in the starting structure. So it may have ended in a lower spin state than the real crystal's, and then the structure, moments and gap aren't the real one's."]}, "run_times": {"this_property": ["Our DFT code, r²SCAN+rVV10 single point with Bader charges (53 atoms, 80 k-points): 42 s on 16 vCPUs (AMD EPYC)."]}}